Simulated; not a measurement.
{"formula": "Eu8(CN)(CN2)3I9", "space_group": "P3m1", "property": "magnetic ordering temperature, exchange couplings and magnons", "method": {"name": "r²SCAN+U (U = 5.4 eV on Eu) linear response, with a classical Monte Carlo", "program": "The DFT code and UppASD 6.0.2", "known_error": "It gave 0.5 to 2.9 times the measured one, and came within a quarter for none."}, "notes": ["These values belong to the calculated collinear order, which may well not be the real one, and another order would have others.", "The spins are turned slightly, with all the electrons free to relax, and the energy is mapped on E = −Σ J e·e over pairs of unit vectors, so a positive J favours parallel spins.", "The model leaves out anisotropy, which can hold a collinear order against a small gain.", "The Curie–Weiss temperature is much rougher than an ordering temperature, and can have the wrong sign where couplings compete.", "A coupling's neighbours are the number of such pairs that an atom of its first site has, on average.", "With the same couplings, quantum spins S would have mean-field and Curie–Weiss temperatures (S + 1)/S times as large as these classical ones.", "The model leaves out the spins' dipolar energy, which matters where they order at a few kelvin.", "With a U the couplings and magnons may still be too strong. Classical spins order too low, which can hide that in the temperature.", "An element's sites are numbered as they come in the structure.", "The values leave out spin–orbit coupling.", "The remaining notes are on the crystal's structure and ground state.", "r²SCAN can make the volume of a compound of divalent Eu 5% too small.", "r²SCAN puts europium's filled 4f states too high, so the real gap may be much wider than r²SCAN's.", "With spin–orbit coupling a gap in r²SCAN+rVV10 is usually too narrow, so it needn't be nearer the real one than the gap without.", "r²SCAN+rVV10 can choose the wrong magnetic order, or give one to a crystal that really has none."], "caution": "Some of these results are doubtful; see the notes after them.", "values": {"curie_temperature_K": null, "mean_field_temperature_K": null, "curie_weiss_temperature_K": 6.6, "model_keeps_the_order": false, "magnon_bandwidth_meV": null, "mean_spins_with_what_they_induce_μB": {"Eu1": 7.0, "Eu2": 7.0, "Eu3": 7.0, "Eu4": 7.0}, "chief_couplings": [{"pair": "Eu1–Eu4", "distance_Å": 3.9, "neighbours": 3, "J_meV": 0.74}, {"pair": "Eu2–Eu3", "distance_Å": 3.92, "neighbours": 3, "J_meV": 0.39}, {"pair": "Eu2–Eu3", "distance_Å": 5.26, "neighbours": 3, "J_meV": 0.12}, {"pair": "Eu4–Eu4", "distance_Å": 4.12, "neighbours": 2, "J_meV": 0.05}, {"pair": "Eu4–Eu4", "distance_Å": 6.39, "neighbours": 2, "J_meV": -0.37}, {"pair": "Eu3–Eu3", "distance_Å": 4.24, "neighbours": 2, "J_meV": 0.42}, {"pair": "Eu1–Eu3", "distance_Å": 5.32, "neighbours": 6, "J_meV": 0.13}, {"pair": "Eu2–Eu4", "distance_Å": 5.33, "neighbours": 6, "J_meV": 0.17}, {"pair": "Eu3–Eu4", "distance_Å": 5.41, "neighbours": 2, "J_meV": 0.09}]}, "structure": {"cell": {"a": 10.502, "c": 7.726}, "sites": [["Eu", "1a", 0, 0, 0], ["Eu", "1b", "1/3", "2/3", 0.3137], ["Eu", "3d", 0.4678, 0.5322, 0.9165], ["Eu", "3d", 0.8693, 0.1307, 0.3998], ["C", "1a", 0, 0, 0.672], ["C", "3d", 0.1677, 0.8323, 0.1464], ["N", "1a", 0, 0, 0.5192], ["N", "3d", 0.1057, 0.8943, 0.2104], ["N", "3d", 0.2299, 0.7701, 0.0843], ["I", "3d", 0.2027, 0.7973, 0.6171], ["I", "3d", 0.5366, 0.4634, 0.3112], ["I", "3d", 0.8161, 0.1839, 0.8553]], "relaxed_in": "r²SCAN+rVV10", "starting_structure": "a calculated one from the Materials Project"}, "ground_state": {"method": "r²SCAN+rVV10", "program": "dft", "energy_above_hull_meV_per_atom": 4, "magnetic_order": "ferromagnetic"}, "notes_on_the_results": {"notes": ["Europium's couplings are weak, so they can be sensitive to the PAW data, to the U, and to the orbitals on which that acts, which here are orthogonalised pseudo-atomic ones.", "In this calculation it is an insulator.", "All of one atom's couplings add up to: Eu1 +3.01, Eu2 +2.74, Eu3 +1.85, Eu4 +0.76 meV. The model fades them out between 7 and 14 Å, and each sum is of the faded ones, though the chief couplings are given whole.", "Cooled in UppASD, the model ends in a spiral or canted state, 0.03 meV per spin below this order. That gain is 3.5% of the cooled state's energy. In that state the Eu2–Eu4 pairs at 5.33 Å that are parallel in this order have a mean cosine of +0.72, and the Eu4–Eu4 pairs at 6.39 Å that are parallel in this order have a mean cosine of +0.09.", "In a classical Monte Carlo (UppASD) the cooled state orders at 2.7 K, against 7.4 K in mean field. Since that state isn't the collinear order that was calculated, neither of its temperatures is given as a value. Couplings from small turns may not hold so far from the calculated order, so they suggest only that turning some spins would lower it.", "The response is on a k-mesh of 36 points, with a smearing of 0.05 eV.", "The remaining notes are on the crystal's structure and ground state.", "The ground state's band edges weren't searched for again with spin–orbit coupling, so its gap with that may be too wide."]}, "run_times": {"this_property": ["r²SCAN+U single point (28 atoms, 36 k-points, spin-polarised, light settings): 28 s on 16 vCPUs (AMD EPYC).", "r²SCAN+U single point with exchange couplings (28 atoms, 36 k-points, spin-polarised): 15 min on 16 vCPUs (Intel Xeon).", "UppASD, classical Heisenberg Monte Carlo temperature scan with the model's ground state (8 spins and 521 couplings per cell, supercells of some thousands of spins): 2.7 min on 2 vCPUs (AMD EPYC).", "Together these used 4.3 vCPU-hours."]}}